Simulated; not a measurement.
{"formula": "Cu2Se", "space_group": "C2/m", "property": "orbital make-up of the electronic states", "method": {"name": "r²SCAN+rVV10, with Löwdin's projections of the states", "program": "our DFT code", "known_error": "In our tests on 61 crystals, our DFT code and VASP agreed within 0.05 eV on a centre and 1 point on a share nine times in ten, but another choice of orbitals often changes a share by 10 to 60% of itself, and typically moves a centre by 0.1 eV, or by 0.3 for an early metal's d and 0.7 for a metal's p."}, "notes": ["Our DFT code projects the states on free atoms' orbitals, made orthogonal by Löwdin's method, and our own script averages over energy, so counts and shares are approximate.", "A shell's centre is the mean energy of the middle 80% of its filled states, over all its element's atoms, and its marks are the means around their 10% and 90% points. Its count includes its share of the bonds, so a formally empty shell has one too.", "Energies are from the Fermi level, and states are counted down to −12 eV, or −17 for Se 4p. A shell may have gaps between its marks, so its centre is a mean and needn't be a level. Weight in a distant band can pull a mark far out, and the centre too.", "Densities of states are of both spins, and are converged to about 5%, except beside narrow peaks and in dips. Those at the Fermi level are averaged over about 0.1 eV, so beside a steep edge they take in its tail.", "The rest of the states lies in shells that aren't named, such as most elements' outer s, or in no orbital, as between the atoms. Most metals' empty p shells aren't projected on, so their neighbours' counts and shares take in part of that weight.", "These states are calculated without spin–orbit coupling, which would split Se 4p."], "values": {"filled_shells": {"Cu 3d": {"electrons_per_atom": 9.8, "centre_eV": -2.91, "lower_mark_eV": -4.5, "upper_mark_eV": -1.6}, "Se 4p": {"electrons_per_atom": 4.7, "centre_eV": -4.01, "lower_mark_eV": -6.6, "upper_mark_eV": -0.9}}, "states_at_the_fermi_level_per_eV_per_atom": 0.14, "mean_states_per_eV_per_atom_in_ranges_from_the_fermi_level": {"−1.5 to 0 eV": 0.61, "−0.3 to 0 eV": 0.2, "0 to 0.3 eV": 0.1, "0 to 1.5 eV": 0.2}, "shares_at_the_fermi_level_percent": {"Se 4p": 53, "Cu 3d": 32, "the rest": 15}, "states_at_the_fermi_level_per_eV_per_atom_of_its_element": {"Cu 3d": 0.066, "Se 4p": 0.22}}, "structure": {"cell": {"a": 7.567, "b": 3.801, "c": 7.023, "beta": 104.84}, "sites": [["Cu", "4i", 0.0848, 0, 0.1933], ["Cu", "4i", 0.3619, 0, 0.0635], ["Se", "4i", 0.1981, 0, 0.709]], "relaxed_in": "r²SCAN+rVV10", "starting_structure": "a calculated one from the Alexandria database"}, "ground_state": {"method": "r²SCAN+rVV10", "program": "our DFT code", "energy_above_hull_meV_per_atom": 52, "magnetic_order": "none"}, "notes_on_the_results": {"notes": ["Within 1.5 eV of the Fermi level the density of states, per eV and atom and averaged over about 0.1 eV, is highest (0.96) at −1.00 eV. Within 1.5 eV of the Fermi level it is lowest (0.074) at +0.30 eV."]}, "run_times": {"this_property": ["Our DFT code, r²SCAN+rVV10 single point with density of states (6 atoms, 726 k-points, 3,610-point k-mesh for the density of states): 26 s on 16 vCPUs (AMD EPYC)."]}}